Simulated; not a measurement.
{"title": "BH₃(g) → BH₂* + H*, at the two atoms of one dimer (bare Ge and bare Ge) on Ge(001)-2×1, strained by −1.5% in its plane", "sort": "dissociative adsorption", "process": "epitaxy on Ge from the vapour, or its doping, pretreatment or contamination", "equation": "BH₃(g) → BH₂* + H*", "surface": "Ge(001)-2×1, strained by −1.5% in its plane: rows of dimers, eight to a cell. It is clean. The site is the two atoms of one dimer (Ge and Ge), which are bare. In the equation, * marks a group on the surface.", "molecules": ["borane"], "series": [{"series": "dissociative adsorption, as the strain changes (reaction: BH₃(g) → BH₂* + H*; crystal: Ge; face: (001)-2×1; cover of the other sites: none; at the two atoms of one dimer (bare Ge and bare Ge))", "what_changes": "the strain", "here": "strained by −1.5% in its plane"}, {"series": "dissociative adsorption, as the crystal changes (reaction: BH₃(g) → BH₂* + H*; face: (001)-2×1; cover of the other sites: none; site: the two atoms of one dimer; strain: strained by −1.5% in its plane)", "what_changes": "the crystal", "here": "Ge, at the two atoms of one dimer (bare Ge and bare Ge)"}, {"series": "dissociative adsorption, as the reaction changes (crystal: Ge; face: (001)-2×1; cover of the other sites: none; strain: strained by −1.5% in its plane; at the two atoms of one dimer (bare Ge and bare Ge))", "what_changes": "the reaction", "here": "BH₃(g) → BH₂* + H*"}], "method": {"slab": "The slab has 7 atomic layers, and was built, before its strain, at the bulk's r²SCAN+rVV10 lattice constants. Its lowest two layers are held, as is the underside's ending of H. The top's reconstruction and cover were chosen, and weren't tested against others. For this record DFT relaxed all but the 64 held atoms of the slab's 144 (Ge₁₁₂H₃₂), in a periodic cell of 15.76 by 15.76 Å at 90° (2.48 nm²) that is 25 Å high.", "dft": "Plane-wave PAW DFT in our DFT code, with a cutoff of 510 eV (around which the plane waves fade out), the single k-point (0.25, 0.25), Gaussian smearing of 0.02 eV and a dipole correction. Each gas is one molecule in a box, at the same cutoff. Structures were converged on r²SCAN+rVV10's own forces, to 0.03 eV/Å unless a doubt says otherwise, by our optimiser, in which a learned potential only chooses the next point. Each energy is then a single point with a search for lower electronic states, magnetic ones included. The values in HSE06-D3(BJ), rev-vdW-DF2 and RPBE are such single points on r²SCAN+rVV10's structures, and not those methods' own minima or saddles. RPBE has no dispersion term, so can put a state that dispersion binds, as it does a large adsorbed molecule, far too high.", "search": "Paths were searched with the potential PET-MAD (PET-MAD-S 1.6, learned from r²SCAN without spin), with D3(BJ) added. From 2 choices of reacting atoms it relaxed 205 poses with the bonds half made, tried to climb from 17 of them to saddles, and drove the bonds from 20 other starts, and found 17 paths, repeats included. Some of those tries were on this slab with its other bare atoms of group IV capped by H, since the potential can let them catch the fragments. A saddle from there was only a first guess on the bare slab. 3 of the lowest paths were then tried in DFT. The record gives one that runs downhill from the gas if there is one, and otherwise the lowest, preferring those without side reactions. Each saddle has a negative curvature in DFT, and was followed down on both sides. A lower path, or another reaction altogether, may exist. Any barrier between the gas and the path's start wasn't searched for in DFT.", "zero_point_terms": "They are harmonic, from the vibrations of 10 atoms at and around the reacting bonds, with all the others held. Each is for r²SCAN+rVV10's own states, and needn't suit a method whose value is between others.", "warnings": "The optimiser's points go through the program's interface for dynamics, which can warn of a trajectory's energy whenever the search jumps to an unrelated structure. A real change of electronic state at a given structure shows against its single point, and is then listed as a doubt."}, "known_errors": ["This sort of step missed our check against measurements. Against 3 measured activation energies of hydrides' and HCl's sticking on Si(001) and Ge(001), with zero-point terms added and the lowest of our mechanisms for each, r²SCAN+rVV10 was off by 0.33 eV on average (98% of their mean size), and too low in each. On the same structures the error was 0.26 eV (77%) in HSE06-D3(BJ), 0.21 eV (62%) in rev-vdW-DF2, 0.19 eV (57%) in RPBE. An apparent activation energy of sticking is only a rough measure of the saddle's energy from the gas.", "In 94 random steps of this kind, a second search with two to four times the tries found a path more than 0.1 eV lower, or one with no barrier, in 6, where barriers averaged 1.0 eV. Six slower ones hadn't ended, and neither search can find a mechanism that wasn't among its routes.", "On our structures, mostly of non-metals, VASP's single points repeated 133 of r²SCAN+rVV10's barriers to 0.008 eV on average (1% of their mean size), and 159 reaction energies to 0.012 eV (1%). A finer k-mesh moved such values by under 0.01 eV on average (under 1%), and by 0.17 eV at most.", "Energies are electronic ones, extrapolated to no smearing, with no zero-point, thermal or entropy terms and no spin–orbit coupling. They hold for this slab and coverage, and the slab's size wasn't varied for this case."], "doubts": ["Some of these results are doubtful; see the notes after them."], "reacting_bonds": {"site_and_mechanism": "BH₂ goes to a surface Ge atom and H to the other", "bonds_to_form": ["B145–Ge12", "H146–Ge11"], "bonds_to_break": ["B145–H146"]}, "outcome": "One saddle was found on the path.", "values": [{"quantity": "barrier", "definition": "The energy of the saddle less that of the path's start.", "eV": {"r²SCAN+rVV10": 0.13, "HSE06-D3(BJ)": 0.14, "rev-vdW-DF2": 0.19, "RPBE": 0.2}, "agreement": "The slab's 3 methods with dispersion span 0.06 eV, or 46% of r²SCAN+rVV10's value.", "zero_point_term_to_add_eV": {"r²SCAN+rVV10": -0.05}}, {"quantity": "saddle's energy from the gas", "definition": "The energy of the saddle less that of the reactants apart. It's negative where the saddle lies below the gas's level.", "eV": {"r²SCAN+rVV10": -1.33, "HSE06-D3(BJ)": -1.29, "rev-vdW-DF2": -0.98, "RPBE": -0.65}, "agreement": "The slab's 3 methods with dispersion agree on the sign, and span 0.35 eV, or 26% of r²SCAN+rVV10's value. RPBE, without dispersion, has the same sign as r²SCAN+rVV10.", "zero_point_term_to_add_eV": {"r²SCAN+rVV10": 0.04}}, {"quantity": "reverse barrier", "definition": "The energy of the saddle less that of the path's end.", "eV": {"r²SCAN+rVV10": 0.16, "HSE06-D3(BJ)": 0.17, "rev-vdW-DF2": 0.21, "RPBE": 0.17}, "agreement": "The slab's 3 methods with dispersion span 0.05 eV, or 31% of r²SCAN+rVV10's value.", "zero_point_term_to_add_eV": {"r²SCAN+rVV10": -0.02}}, {"quantity": "adsorption energy", "definition": "The energy of the path's start less that of the reactants apart. It's negative where the gas binds. In that state Ge12–B145 formed already, though none of the step's bonds has parted. Only places near the reacting sites were searched.", "eV": {"r²SCAN+rVV10": -1.46, "HSE06-D3(BJ)": -1.43, "rev-vdW-DF2": -1.17, "RPBE": -0.85}, "agreement": "The slab's 3 methods with dispersion agree on the sign, and span 0.29 eV, or 20% of r²SCAN+rVV10's value. RPBE, without dispersion, has the same sign as r²SCAN+rVV10.", "zero_point_term_to_add_eV": {"r²SCAN+rVV10": 0.09}}, {"quantity": "reaction energy", "definition": "The energy of the path's end less that of the reactants apart. It's negative where the step releases energy. The product is the minimum in which this path ends, and may not be the lowest.", "eV": {"r²SCAN+rVV10": -1.49, "HSE06-D3(BJ)": -1.46, "rev-vdW-DF2": -1.19, "RPBE": -0.82}, "agreement": "The slab's 3 methods with dispersion agree on the sign, and span 0.30 eV, or 20% of r²SCAN+rVV10's value. RPBE, without dispersion, has the same sign as r²SCAN+rVV10.", "zero_point_term_to_add_eV": {"r²SCAN+rVV10": 0.06}}, {"quantity": "reaction energy to the lowest product found", "definition": "The same equation's energy, to the lowest product of a separate search over sites and conformers, which a learned potential proposed and DFT relaxed. No path to that product was calculated. This case's series take this value. Its route or site, before it relaxed: BH₂ goes to a surface Ge atom and H to the other. In it Ge11 is bonded to H146, Ge23, Ge27 and Ge12; Ge12 is bonded to B145, Ge24, Ge11 and Ge28; B145 is bonded to H148, H147, Ge12 and Ge28; H146 is bonded to Ge11.", "eV": {"r²SCAN+rVV10": -1.66, "HSE06-D3(BJ)": -1.63, "rev-vdW-DF2": -1.33, "RPBE": -0.95}, "agreement": "The slab's 3 methods with dispersion agree on the sign, and span 0.33 eV, or 20% of r²SCAN+rVV10's value. RPBE, without dispersion, has the same sign as r²SCAN+rVV10."}], "rate_constants": {"about": "log₁₀ of rates in s⁻¹ over one saddle at one site, by harmonic transition-state theory. Each takes its method's energies, and r²SCAN+rVV10's quantum vibrations of the atoms that the zero-point terms cover, with those under 50 cm⁻¹ raised to that. The spread is that of the methods with dispersion. It isn't the whole error, since tunnelling, other paths, anharmonic motion and the other atoms' entropy are left out. None is given where a barrier is too low for the theory, or from a molecule that the method binds by under 3kT. They haven't been checked against measurements, and aren't rates of growth or etching.", "tables": [{"of": "From the path's start over the saddle. The molecule can desorb instead, so this doesn't rank gases by how readily they react.", "rates": [{"celsius": 300, "log10_per_second": {"r²SCAN+rVV10": 12.1, "HSE06-D3(BJ)": 12.0, "rev-vdW-DF2": 11.6, "RPBE": 11.5}, "spread_in_decades": 0.5}, {"celsius": 400, "log10_per_second": {"r²SCAN+rVV10": 12.2, "HSE06-D3(BJ)": 12.2, "rev-vdW-DF2": 11.8, "RPBE": 11.7}, "spread_in_decades": 0.4}, {"celsius": 500, "log10_per_second": {"r²SCAN+rVV10": null, "HSE06-D3(BJ)": null, "rev-vdW-DF2": 12.0, "RPBE": 11.9}}]}, {"of": "Backwards from the path's end over the saddle.", "rates": [{"celsius": 300, "log10_per_second": {"r²SCAN+rVV10": 11.7, "HSE06-D3(BJ)": 11.6, "rev-vdW-DF2": 11.2, "RPBE": 11.6}, "spread_in_decades": 0.5}, {"celsius": 400, "log10_per_second": {"r²SCAN+rVV10": 11.9, "HSE06-D3(BJ)": 11.8, "rev-vdW-DF2": 11.5, "RPBE": 11.8}, "spread_in_decades": 0.4}, {"celsius": 500, "log10_per_second": {"r²SCAN+rVV10": 12.0, "HSE06-D3(BJ)": 12.0, "rev-vdW-DF2": 11.7, "RPBE": 12.0}, "spread_in_decades": 0.3}]}]}, "states": {"about": "All of these are r²SCAN+rVV10's, unless a key names another method. An atom's number is its place in the cell, and a bonded neighbour is any atom within about 1.3 times the sum of the covalent radii, which at a saddle can be a mere contact. Energies count from the surface before the step, with any arriving gas far away. An imaginary wavenumber is from DFT's curvature along a direction that the optimiser's model gave, so its size is a lower limit. Stiff vibrations are the harmonic ones above 1300 cm⁻¹, of the atoms around the reacting bonds alone. Bader's charges are left out where their basins were doubtful, and on a slab with covalent bonds between like atoms, where their signs can mislead. Löwdin's are on another scale, and are too positive by the electrons that their orbitals miss, as their mean shows. A slab's gap and edges are those of the whole thin slab at its k-points, surface states and underside included, so they aren't the material's own. Those points omit Γ, so they can overstate even the slab's gap, and serve only to compare states. Where a molecule has no bound empty level, its LUMO is a state of its box. The dipole is the whole cell's, and is positive where its positive end is on top.", "in_order": [{"state": "the surface before the step", "is": "a minimum", "bonded_neighbours_Å": {"Ge11": "Ge27 2.43, Ge23 2.43, Ge12 2.52", "Ge12": "Ge24 2.51, Ge28 2.51, Ge11 2.52"}, "loewdin_charges_e": {"Ge11": 0.21, "Ge12": -0.09, "mean of all atoms": 0.03}, "gap_eV": {"r²SCAN+rVV10": 0.79, "HSE06-D3(BJ)": 1.15}, "band_edges_from_the_vacuum_eV": {"r²SCAN+rVV10": {"highest_filled": -5.12, "lowest_empty": -4.32}, "HSE06-D3(BJ)": {"highest_filled": -5.21, "lowest_empty": -4.06}}, "dipole_e_Å": -0.1}, {"state": "the arriving gas", "is": "a molecule of BH₃", "lengths_Å": {"B145–H146": 1.19}, "stiff_vibrations_per_cm": [2560, 2691, 2692], "bonded_neighbours_Å": {"B145": "H147 1.19, H148 1.19, H146 1.19", "H146": "B145 1.19"}, "loewdin_charges_e": {"B145": 0.02, "H146": 0.06, "mean of all atoms": 0.05}, "homo_lumo_gap_eV": {"r²SCAN+rVV10": 6.27, "HSE06-D3(BJ)": 7.17}}, {"state": "the path's start", "is": "a minimum", "energy_eV": -1.46, "lengths_Å": {"B145–Ge12": 2.12, "H146–Ge11": 1.71, "B145–H146": 1.37}, "stiff_vibrations_per_cm": [1467, 1533, 2532, 2637], "bonded_neighbours_Å": {"Ge11": "H146 1.71, B145 2.36, Ge27 2.44, Ge23 2.44, Ge12 2.52", "Ge12": "B145 2.12, Ge28 2.44, Ge24 2.44, Ge11 2.52", "B145": "H148 1.20, H147 1.20, H146 1.37, Ge12 2.12, Ge11 2.36", "H146": "B145 1.37, Ge11 1.71"}, "loewdin_charges_e": {"Ge11": 0.23, "Ge12": 0.11, "B145": -0.44, "H146": 0.1, "mean of all atoms": 0.03}, "gap_eV": {"r²SCAN+rVV10": 0.82, "HSE06-D3(BJ)": 1.19}, "dipole_e_Å": -0.2, "other_bonds_since_the_reactants": "Ge11–B145 formed"}, {"state": "the saddle", "is": "a saddle", "energy_eV": -1.33, "lengths_Å": {"B145–Ge12": 2.02, "H146–Ge11": 1.58, "B145–H146": 1.92}, "angles_deg": {"H146–B145–Ge12": 107, "B145–H146–Ge11": 91}, "imaginary_wavenumber_per_cm": 365, "stiff_vibrations_per_cm": [1899, 2565, 2677], "bonded_neighbours_Å": {"Ge11": "H146 1.58, Ge27 2.44, Ge23 2.44, Ge12 2.57, B145 2.52", "Ge12": "B145 2.02, Ge28 2.43, Ge24 2.43, Ge11 2.57", "B145": "H148 1.19, H147 1.19, Ge12 2.02, Ge11 2.52", "H146": "Ge11 1.58"}, "loewdin_charges_e": {"Ge11": 0.13, "Ge12": 0.15, "B145": -0.32, "H146": 0.04, "mean of all atoms": 0.03}, "gap_eV": {"r²SCAN+rVV10": 0.82, "HSE06-D3(BJ)": 1.19}, "dipole_e_Å": -0.17}, {"state": "the path's end", "is": "a minimum", "energy_eV": -1.49, "lengths_Å": {"B145–Ge12": 1.99, "H146–Ge11": 1.55, "B145–H146": 2.9}, "stiff_vibrations_per_cm": [1991, 2504, 2592], "bonded_neighbours_Å": {"Ge11": "H146 1.55, B145 2.17, Ge23 2.43, Ge27 2.43", "Ge12": "B145 1.99, Ge28 2.42, Ge24 2.42", "B145": "H147 1.20, H148 1.20, Ge12 1.99, Ge11 2.17", "H146": "Ge11 1.55"}, "loewdin_charges_e": {"Ge11": 0.23, "Ge12": 0.41, "B145": -0.59, "H146": -0.02, "mean of all atoms": 0.03}, "gap_eV": {"r²SCAN+rVV10": 0.81, "HSE06-D3(BJ)": 1.17}, "dipole_e_Å": -0.25, "other_bonds_since_the_reactants": "Ge11–B145 formed, and Ge11–Ge12 parted"}]}, "structures": {"about": "Positions in Å of the reacting groups and the atoms that hold them, with the vacuum along +z. The slab is periodic in its plane, so two bonded atoms may be printed a cell apart. The minima and saddles are r²SCAN+rVV10's.", "the path's start": "Ge11 8.72 7.88 15.11; Ge12 11.20 7.88 15.55; Ge23 7.99 5.73 14.21; Ge24 11.72 5.94 14.16; Ge27 7.98 10.03 14.21; Ge28 11.72 9.82 14.17; B145 9.86 7.88 17.18; H146 8.54 7.88 16.81; H147 9.92 8.93 17.75; H148 9.92 6.83 17.76", "the saddle": "Ge11 8.58 7.88 15.27; Ge12 11.15 7.88 15.47; Ge23 7.99 5.76 14.21; Ge24 11.72 5.93 14.15; Ge27 7.99 10.00 14.21; Ge28 11.72 9.84 14.15; B145 10.16 7.88 17.23; H146 8.28 7.88 16.82; H147 10.02 8.94 17.77; H148 10.02 6.84 17.78", "the path's end": "Ge11 8.12 7.88 15.55; Ge12 11.22 7.88 15.45; Ge23 7.94 5.85 14.22; Ge24 11.77 5.92 14.15; Ge27 7.94 9.91 14.22; Ge28 11.77 9.84 14.15; B145 9.83 7.88 16.87; H146 6.95 7.88 16.56; H147 9.75 8.92 17.47; H148 9.76 6.84 17.46"}, "notes_on_the_results": {"doubts": ["By the path's end, Ge11–Ge12 parted too. The equation doesn't show that, and the energies include it."]}, "run_times": ["relaxations with the learned potential PET-MAD and D3(BJ) (144 atoms): 49 s on 8 vCPUs (AMD EPYC).", "r²SCAN+rVV10 relaxation in our DFT code, with the learned potential PET-MAD choosing the steps, 9 runs (144 to 148 atoms): 124 to 331 s each on 16 vCPUs (AMD EPYC, Intel Xeon).", "r²SCAN+rVV10 single point in our DFT code, with a search for lower electronic states, 12 runs (144 to 148 atoms): 211 to 576 s each on 16 vCPUs (AMD EPYC, Intel Xeon).", "search for the step's paths with the learned potential PET-MAD and D3(BJ), 2 runs (148 to 162 atoms): 1,828 to 3,101 s each on 16 vCPUs (AMD EPYC, Intel Xeon).", "r²SCAN+rVV10 relaxation of a molecule in our DFT code, with the learned potential PET-MAD choosing the steps (4 atoms): 18 s on 8 vCPUs (AMD EPYC).", "r²SCAN+rVV10 single point of a molecule in our DFT code, with a search for lower electronic states (4 atoms): 20 s on 8 vCPUs (AMD EPYC).", "r²SCAN+rVV10 search for saddles and their ends in our DFT code, with the learned potential PET-MAD choosing the steps (148 atoms): 1,232 s on 16 vCPUs (AMD EPYC).", "search for the lowest product with the learned potential PET-MAD and D3(BJ) (148 atoms): 272 s on 16 vCPUs (Intel Xeon).", "rev-vdW-DF2 single point in our DFT code, with a search for lower electronic states, 2 runs (144 to 148 atoms): 247 to 386 s each on 16 vCPUs (AMD EPYC, AMD EPYC 9755).", "RPBE single point in our DFT code, with a search for lower electronic states, 2 runs (144 to 148 atoms): 169 to 349 s each on 16 vCPUs (AMD EPYC 9755, Intel Xeon).", "HSE06-D3(BJ) single point in our DFT code, with a search for lower electronic states (148 atoms): 41 s on one H100.", "rev-vdW-DF2 single point of a molecule in our DFT code, with a search for lower electronic states (4 atoms): 9 s on 8 vCPUs (AMD EPYC).", "RPBE single point of a molecule in our DFT code, with a search for lower electronic states (4 atoms): 6 s on 8 vCPUs (AMD EPYC).", "HSE06-D3(BJ) single point of a molecule in our DFT code, with a search for lower electronic states (4 atoms): 12 s on 8 vCPUs (AMD EPYC).", "HSE06-D3(BJ) single point in our DFT code, with a search for lower electronic states (144 atoms): 35 s on one H200.", "rev-vdW-DF2 single points on 3 structures in our DFT code, with a search for lower electronic states (148 atoms): 477 s on 16 vCPUs (AMD EPYC).", "RPBE single points on 3 structures in our DFT code, with a search for lower electronic states (148 atoms): 458 s on 16 vCPUs (AMD EPYC).", "HSE06-D3(BJ) single points on 3 structures in our DFT code, with a search for lower electronic states (148 atoms): 108 s on one H200.", "r²SCAN+rVV10 force constants by finite differences in our DFT code, 4 runs (144 to 148 atoms): 802 to 1,828 s each on 16 vCPUs (AMD EPYC).", "r²SCAN+rVV10 force constants by finite differences in our DFT code (4 atoms): 39 s on 8 vCPUs (AMD EPYC)."]}